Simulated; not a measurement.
{"formula": "NpO2Br", "space_group": "P2_1/m", "property": "electric field gradients and quadrupole couplings", "method": {"name": "r²SCAN+rVV10", "program": "dft", "known_error": "In our tests on 74 crystals, none a known magnet or with a U, 83 quadrupole couplings lay typically 10% from the measured ones, but small ones can be far off, and in four salts with nearly degenerate d orbitals Fe's Mössbauer splittings were mostly 1.6 to 3 times too large."}, "notes": ["The gradients are for atoms at rest. Vzz is the tensor's principal value of largest size. A coupling is the size of eQVzz/h, for the isotope's tabulated quadrupole moment Q (Stone, IAEA, INDC(NDS)-0833, 2021). A site's number counts its element's sites in the structure's order.", "Spin–orbit coupling is left out, which can move the gradients at and beside Np. In our tests it moved some heavy elements' by next to nothing, and Bi's in Bi₂Se₃ by over half.", "The gradients are those of the magnetic state, whose order, uneven filling of the orbitals or slight distortion can give a site a gradient or an asymmetry that the structure's symmetry forbids. Where it makes a site's atoms differ, the largest is given. An NQR line leaves out the hyperfine field of that order, which would split it.", "The remaining notes are on the crystal's structure and ground state.", "A partly filled 5f shell has several states in r²SCAN, and a calculation can end in one that is up to 0.1 eV per atom above the lowest, with another gap and another ranking of the magnetic orders. An order of the 5f electrons can distort a crystal far more here than it really does: in our tests it strained a cubic one by 3.5%.", "The ground state's moments on neptunium are the spins alone, without the orbital moments that spin–orbit coupling brings. The real moments on neptunium, and their order, may be quite different, or they may vanish.", "r²SCAN puts the filled 5f levels of neptunium too high and the empty ones too low, so the real gap may be much wider than r²SCAN's, as it was by 1.5 to 2 eV in our tests of three dioxides.", "With spin–orbit coupling a gap in r²SCAN+rVV10 is usually too narrow, so it needn't be nearer the real one than the gap without.", "r²SCAN+rVV10 can choose the wrong magnetic order, or give one to a crystal that really has none."], "structure": {"cell": {"a": 4.085, "b": 3.947, "c": 10.267, "beta": 101.03}, "sites": [["Np", "2e", 0.0485, 0.25, 0.1566], ["O", "2e", 0.0005, 0.25, 0.9271], ["O", "2e", 0.5545, 0.25, 0.1582], ["Br", "2e", 0.81, 0.25, 0.629]], "relaxed_in": "r²SCAN+rVV10", "starting_structure": "a guess, made by putting other elements into another crystal's structure, and relaxing or resizing it with learned potentials"}, "values": {"sites": {"Np": {"Vzz_1e21_V_per_m2": null}, "O1": {"Vzz_1e21_V_per_m2": -2.54, "asymmetry": 0.05, "isotope": "17O", "quadrupole_coupling_size_MHz": 1.58, "highest_NQR_line_MHz": 0.472}, "O2": {"Vzz_1e21_V_per_m2": 4.39, "asymmetry": 0.25, "isotope": "17O", "quadrupole_coupling_size_MHz": 2.72, "highest_NQR_line_MHz": 0.806}, "Br": {"Vzz_1e21_V_per_m2": -14.8, "asymmetry": 0.02, "Vzz_axis": "along a", "isotope": "79Br", "quadrupole_coupling_size_MHz": 110, "highest_NQR_line_MHz": 55.1}}}, "ground_state": {"method": "r²SCAN+rVV10", "program": "dft", "energy_above_hull_meV_per_atom": 60, "magnetic_order": "antiferromagnetic"}, "notes_on_the_results": {"notes": ["In 10²¹ V/m², Vzz comes out as +28.6 (asymmetry 0.47) at Np. That isn't given as a value, since the f shell may be partly filled, and this calculation can't be relied on for which of its orbitals are filled.", "By Löwdin's projections, Br's p orbital along the axis of Vzz holds 1.85 electrons, and the two across it 1.70 each on average. These counts move charge from anions to cations, so they compare only between sites with like neighbours, and to about 0.03 electron. In our tests an imbalance of under 0.2 electron followed the gradient poorly.", "The remaining notes are on the crystal's structure and ground state.", "The crystal's relaxation began in space group Cmcm with 8 atoms in the primitive cell, and didn't keep that symmetry."]}, "run_times": {"this_property": ["r²SCAN+rVV10 single point with electric field gradients (16 atoms, 147 k-points, spin-polarised): 2.2 min on 16 vCPUs (Intel Xeon).", "r²SCAN+rVV10 single point (16 atoms, 147 k-points, spin-polarised): 89 s on 16 vCPUs (Intel Xeon).", "Together these used 59 vCPU-minutes."]}}